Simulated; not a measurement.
{"formula": "NbBr3Cl", "space_group": "C2/m", "property": "refractive index and optical absorption", "method": {"name": "r²SCAN+rVV10 by independent particles, moved to HSE06's gap, without excitons, local fields, phonons or spin–orbit coupling", "program": "dft", "known_error": "In our tests on 54 crystals with direct gaps over 1.2 eV, it missed the refractive index measured below the gap by 3% on average, while Abbe numbers were about a quarter too high, and absorption near the edge was often only half the measured."}, "notes": ["Local fields would lower the index and the absorption most for light polarised perpendicular to its chains.", "The onsets share the error of HSE06's gap. We have no test on such crystals, and in our tests on other compounds of early transition metals HSE06 was usually wider than the measured gap, mostly an edge of absorption, by 0.4 to 1.0 eV.", "Coordinates of k are in the reciprocal axes of the conventional cell."], "caution": "Some of these results are doubtful; see the notes after them.", "values": {"refractive_index_at_long_wavelengths": 2.41, "electronic_permittivity": 5.81, "refractive_index_at_589_nm": 2.71, "refractive_index_at_589_nm_by_polarisation": {"nearly perpendicular to the bc plane": 2.24, "along b": 2.83, "at 5° from c": 3.01}, "birefringence_at_long_wavelengths": 0.513, "birefringence_at_589_nm": 0.775, "abbe_number": null, "onset_of_direct_absorption_at_1_per_μm_eV": 2.38, "onset_above_band_gap_eV": 0.59, "onset_of_direct_absorption_at_10_per_μm_eV": 2.68, "direct_absorption_at_589_nm_per_μm": 0.39, "efficiency_of_an_ideal_solar_cell_0.5_μm_thick_by_direct_absorption_percent": 15.2}, "structure": {"cell": {"a": 12.173, "b": 7.049, "c": 8.601, "beta": 131.71}, "sites": [["Nb", "4g", 0, 0.2136, 0], ["Br", "4i", 0.3045, 0, 0.8424], ["Br", "8j", 0.0346, 0.2467, 0.3153], ["Cl", "4i", 0.2084, 0, 0.1682]], "relaxed_in": "r²SCAN+rVV10", "starting_structure": "a calculated one from the Open Quantum Materials Database"}, "ground_state": {"method": "r²SCAN+rVV10", "program": "dft", "energy_above_hull_meV_per_atom": 14, "magnetic_order": "none"}, "notes_on_the_results": {"notes": ["Every transition is moved up by 0.73 eV, which makes the least direct gap 1.82 eV, as in HSE06. The band gap in HSE06 is 1.78 eV, and without phonons nothing is absorbed between the two.", "The transition across r²SCAN+rVV10's least direct gap, at a point near k = (0.15, 0, −0.1), is weak: its Kane energy 2|p|²/m is 0.02 eV, as a mean over polarisations. The first transition at that point whose mean Kane energy is 1 eV or more lies 1.63 eV higher.", "Direct absorption that is under 1 per μm, but can still matter in a thick piece, begins at the least direct gap of 1.82 eV.", "Some polarisation reaches 1 per μm at 1.85 eV, but from 1.94 to 2.15 eV none does, and only at 2.44 eV do they all. The first polarisation lies at 20° from c and the last at 58° from c, 38° apart. In between, the strongest absorption falls back to 0.35 per μm, at 2.03 eV.", "Up to 9 eV, the mean ε₂, smoothed by 0.1 eV, has peaks of 18 at 3.5 eV and 6.1 at 6.8 eV.", "Light of 589 nm lies above the direct gap, so the index there is the real part of a complex one, which we haven't tested and which can change fast with the wavelength. The mean index rises by 0.4084 from 656 to 486 nm, for an Abbe number of 4.2, which doesn't count, since the crystal absorbs at or near those wavelengths.", "Sunlight (AM1.5G) offers 20.1 mA/cm² above the band gap of 1.78 eV, of which a film 500 nm thick on a mirror, with no reflection at its front, absorbs 11.3. With only the radiative loss of a perfect absorber with that gap, a film's efficiency would be 15.2%.", "A weaker band lies below the main absorption, and the onset at 1 per μm may be either's.", "The remaining notes are on the crystal's structure and ground state.", "At its size, the gap in r²SCAN+rVV10 is typically 20 to 40% too narrow, by our tests, and can be under half the real one."]}, "run_times": {"this_property": ["HSE06 single point with band energies (10 atoms, 60 k-points, bands at 6 k-points): 35 s on 16 vCPUs (Intel Xeon).", "r²SCAN+rVV10 single point with independent-particle optics (10 atoms, 4×4×4 k-mesh, 101 bands, k·p interpolation between the k-points): 54 s on 4 vCPUs (Intel Xeon).", "r²SCAN+rVV10 single point with independent-particle optics (10 atoms, 4×4×4 k-mesh, 1 k-point for the optics, 26 empty bands): 29 s on 4 vCPUs (Intel Xeon).", "Together these used 15 vCPU-minutes."]}}